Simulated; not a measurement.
{"formula": "MgNbFeIr", "space_group": "F-43m", "property": "altermagnetism and spin splitting", "method": {"name": "r²SCAN", "program": "dft", "known_error": "Its classing of a given order agreed with a second analysis for all 137 antiferromagnets in our tests, so it is as sure as the calculated order and structure."}, "notes": ["The values leave out spin–orbit coupling.", "The remaining notes are on the crystal's structure and ground state.", "r²SCAN puts the magnetic metals Cr, Fe and Co too low in energy beside many of their compounds, so one that has been made can seem unstable, most of all where that element is among its competing phases.", "r²SCAN can give a metal moments that are too large, or that the real one lacks, and can choose the wrong order."], "caution": "The crystal's structure or ground state is in some doubt; see the notes after the results.", "values": {"is_altermagnet": false, "largest_spin_moment_within_a_sphere_μB": 2.6}, "structure": {"cell": {"a": 6.234}, "sites": [["Mg", "4a", 0, 0, 0], ["Nb", "4b", 0.5, 0.5, 0.5], ["Fe", "4c", 0.25, 0.25, 0.25], ["Ir", "4d", 0.75, 0.75, 0.75]], "relaxed_in": "r²SCAN", "starting_structure": "a calculated one from the Alexandria database"}, "ground_state": {"method": "r²SCAN", "program": "dft", "energy_above_hull_meV_per_atom": 108, "magnetic_order": "antiferromagnetic"}, "notes_on_the_results": {"notes": ["In the calculated order, spins are opposed in 2/3 of the Fe–Fe pairs at 4.41 Å and in none at 6.23 Å. The real crystal's pattern can be another.", "It isn't an altermagnet, since a translation takes one spin's atoms to the other's, which makes the two spins' bands the same at every k-point. None of the orders that were searched is one.", "The remaining notes are on the crystal's structure and ground state.", "In its magnetic order, a distortion strains the crystal by up to 0.7% and shifts atoms by up to 0.01 Å, which is averaged out in the structure that is given.", "The search for the ground state has two passes, and its times and messages cover both. That descent is used where it ends clearly lower. The competing phases had no such descent, so a magnetic one may have a lower state too, which would raise the crystal against it.", "The filling of the orbitals can lower the symmetry, and so split sites and k-points that would be equivalent. The space group, polarity and names of k-points here are those of the structure with any slight distortion averaged out. To within 0.01 Å, the relaxed atoms themselves have the space group Imm2."]}}